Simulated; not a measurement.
{"formula": "SrSc2O4", "space_group": "Cmcm", "property": "surface energy and band edges", "of": {"face": "(1 3 0)", "termination": "SrO, with 2 O at 0.26 Å beneath it as cut"}, "method": {"name": "r²SCAN on a slab, with HSE06 for the band edges that are marked so", "program": "dft", "known_error": "In our tests on ten faces, ionisation energies were on average 0.4 eV off in HSE06 and 0.8 in r²SCAN, and up to 1.1 and 1.7 too low (MgO), and seven faces' affinities 0.3 and 0.4 eV off on average, and up to 0.9 and 1.2; the surface energy is untested."}, "notes": ["The band edges are the crystal's own, and leave out the face's states in the gap.", "The cut breaks 10.7 Sc–O (2.11 to 2.25 Å) and 8.0 Sr–O (2.43 to 2.57 Å) bonds per nm², for the two new faces together.", "The slab is bare and stoichiometric. A learned potential (PET-OMat) chose its cut and starting positions, from which r²SCAN relaxed it, with its middle held. A reconstruction may have been missed.", "The remaining notes are on the crystal's structure and ground state.", "The gap in r²SCAN is typically 20 to 30% too narrow, by our tests."], "caution": "The crystal's structure or ground state is in some doubt; see the notes after the results.", "structure": {"cell": {"a": 3.179, "b": 10.447, "c": 10.6}, "sites": [["Sr", "4c", 0, 0.1115, 0.25], ["Sc", "8f", 0, 0.3649, 0.0706], ["O", "4a", 0, 0, 0], ["O", "4c", 0, 0.4355, 0.25], ["O", "8f", 0, 0.2629, 0.6045]], "relaxed_in": "r²SCAN", "starting_structure": "a calculated one from the Materials Project", "slab": {"atoms": 112, "thickness_A": 18.8, "surface_cell": {"a": 7.07, "b": 10.6, "gamma": 90.0}}}, "values": {"surface_energy_J_per_m2": 0.91, "ionisation_energy_eV": 4.79, "electron_affinity_eV": 1.47, "ionisation_energy_hse06_eV": 5.47, "electron_affinity_hse06_eV": 1.0, "gap_at_face_eV": 3.19, "filled_surface_states_above_valence_top_eV": 0.12, "tensile_surface_stress_averaged_over_directions_N_per_m": 2.1, "outer_atoms_move_out_from_slab_middle_A": {"O": 0.09, "Sr": 0.03}}, "ground_state": {"method": "r²SCAN", "program": "dft", "energy_above_hull_meV_per_atom": 32, "magnetic_order": "none"}, "notes_on_the_results": {"notes": ["The remaining notes are on the crystal's structure and ground state.", "The crystal lies 32 meV per atom above another structure of this formula, one from the Materials Project in space group Pnma."]}, "run_times": {"this_property": ["The learned potential PET-OMat, first guess at the structure, which DFT may not use (14 atoms): 8 s on 4 vCPUs (AMD EPYC).", "The learned potential PET-OMat, screening and relaxations of candidate slabs, 3 runs (at most 128 atoms): from 49 s (1 face) to 4.3 min (13 faces) on 16 vCPUs (AMD EPYC), summing to 6.5 min.", "r²SCAN relaxation in a fixed cell (70 atoms, 6 k-points, cell with vacuum, 5 steps): 28 s on 16 vCPUs (AMD EPYC).", "r²SCAN single point, 2 runs: 13 s (14 atoms, 66 k-points) and 68 s (70 atoms, 6 k-points, cell with vacuum) on 4 vCPUs.", "r²SCAN relaxation in a fixed cell, 4 runs (cell with vacuum): from 16 s (28 atoms, 18 k-points, 5 steps) to 56 s (112 atoms, 6 k-points, 6 steps) on 16 vCPUs (AMD EPYC), summing to 2.7 min.", "r²SCAN relaxation in a fixed cell (14 atoms, 18 k-points, cell with vacuum, 5 steps): 17 s on 4 vCPUs (AMD EPYC).", "r²SCAN single point, 5 runs (cell with vacuum): from 13 s (70 atoms, 4 k-points) to 40 s (112 atoms, 6 k-points) on 16 vCPUs (AMD EPYC), summing to 2.4 min.", "r²SCAN single point, 6 runs: from 11 s (14 atoms, 64 k-points) to 46 s (28 atoms, 28 k-points, cell with vacuum) on 4 vCPUs (AMD EPYC), summing to 2.4 min.", "r²SCAN single point with band energies, 3 runs (cell with vacuum): from 56 s (112 atoms, 6 k-points, bands at 14 k-points) to 1.8 min (154 atoms, 4 k-points, bands at 12 k-points) on 16 vCPUs, summing to 3.7 min.", "r²SCAN single point with band energies, 2 runs (14 atoms, bands at 1 k-point): 7 s (40 k-points) and 8 s (48 k-points) on 4 vCPUs (AMD EPYC).", "HSE06 single point with band energies (14 atoms, 48 k-points, bands at 1 k-point): 12 s on 16 vCPUs (AMD EPYC).", "HSE06 single point, 3 runs (cell with vacuum): from 17 s (14 atoms, 16 k-points) to 3.3 min (98 atoms, 4 k-points) on 16 vCPUs, summing to 4.6 min.", "Together these used 5.8 vCPU-hours.", "These runs were for 3 cuts of its faces together."]}}